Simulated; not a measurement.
{"material": "amorphous MgSrO₂ on 4H-SiC", "family": "amorphous insulators on GaN and silicon carbide", "design": {"channel": "4H-SiC", "host": "Mg", "guest": "Sr", "share": 0.5, "nitrogen": 0}, "what": "one periodic stack of amorphous MgSrO₂ and 4H-SiC(0001), with two interfaces", "formula": "Mg27Sr27C120H24O66Si120", "method": "Quenched from the melt with the learned potential PET-MAD, and partly relaxed in r²SCAN with the channel's inner planes held. The barriers use this stack's line-up, HSE06 edges for the channel, and dielectric-dependent PBE0 edges for the vibrating glass. The channel is two mirrored halves, whose backs are capped with hydrogen and face each other across a gap.", "check_against_measurements": {"summary": "Barriers for holes were compared with 18 photoemission values from three groups, mostly of simple oxides on GaN. A change of insulator within one group's values was 0.63 eV off, against 1.03 eV for predicting no change, but among the metal oxides alone it was hardly better than predicting no change. Barriers for electrons failed the same check (1.6 eV off, no better than no change), and oxynitrides, the interface's own dipole and the other properties are unchecked.", "properties": {"barrier for holes": {"bar": "missed, with an error in a change of 0.63 eV, where 0.5 was allowed and predicting no change gives 1.03", "least_change_taken_as_resolved": "0.65 eV"}}, "failed": {"barrier for electrons": "an error in a change of 1.63 eV, against a bar of 0.50 and 1.60 for predicting no change"}}, "known_limit": "Against 12 measured cases on GaN and SiC, ten of this method's conduction edges were within about 0.8 eV, as often high as low. MgO's was about 3 eV too low, and that of an oxide of Al and Ti 1.5 eV too high. So a change in the barrier for electrons between insulators was no better than predicting none.", "caveats": ["By our own rule, a cell is partly crystallised if its cations' strongest Bragg peak is over half a perfect crystal's. Glassy ones have 0.15 to 0.4 of it, and some lie between.", "The hybrid's gaps of these glasses can miss those of real films by about 2 eV either way. Silica's is 9.9 eV against a measured 8.9 (Afanas'ev and Stesmans, 2000), and MgO's barriers on GaN are 2.3 eV for holes and 0.1 for electrons, against a measured 1.2 and 2.8 (Supardan and colleagues, 2019)."], "quench_ps": 13.8, "partly_crystallised": false, "strongest_bragg_peak_of_the_cations": 0.214, "barriers_ev": {"electrons": 0.083, "holes": 1.701}, "r2scan_gap_at_one_k_point_ev": 1.462, "largest_force_left_ev_angstrom": 0.065, "structure_from_learned_potential": {"lattice_angstrom": [[9.228, 5.328, 0.0], [-9.228, 5.328, 0.0], [0.0, 0.0, 48.877]], "sites_fractional": [["Si", 0.002, 0.5032, 0.5534], ["Si", 0.1664, 0.8366, 0.5615], ["Si", 0.0002, 0.0, 0.5609], ["Si", 0.1719, 0.3413, 0.5624], ["Si", 0.3368, 0.6698, 0.5612], ["Si", 0.3357, 0.1699, 0.5618], ["Si", 0.5049, 0.5014, 0.5619], ["Si", 0.6692, 0.8369, 0.5624], ["Si", 0.4991, 0.0017, 0.5609], ["Si", 0.6736, 0.3351, 0.5625], ["Si", 0.838, 0.6703, 0.5618], ["Si", 0.8372, 0.1661, 0.5596], ["C", 0.1701, 0.6707, 0.5479], ["C", 0.333, 0.0011, 0.5482], ["C", 0.1679, 0.1717, 0.5489], ["C", 0.3375, 0.5036, 0.5484], ["C", 0.5017, 0.8356, 0.5483], ["C", 0.5055, 0.3353, 0.5487], ["C", 0.6704, 0.6698, 0.549], ["C", 0.8343, 0.9992, 0.5473], ["C", 0.6683, 0.167, 0.5482], ["C", 0.8348, 0.5028, 0.5475], ["C", 0.0022, 0.8344, 0.5476], ["C", 0.0038, 0.3363, 0.5476], ["Si", 0.1679, 0.6682, 0.5085], ["Si", 0.3331, 0.0005, 0.5095], ["Si", 0.1672, 0.1679, 0.5099], ["Si", 0.3345, 0.5004, 0.5096], ["Si", 0.5008, 0.8337, 0.5096], ["Si", 0.5008, 0.3335, 0.5099], ["Si", 0.6673, 0.6677, 0.51], ["Si", 0.8328, 0.9989, 0.5092], ["Si", 0.6659, 0.1662, 0.5095], ["Si", 0.8324, 0.5003, 0.5086], ["Si", 0.0003, 0.8338, 0.5093], ["Si", 0.0008, 0.333, 0.5084], ["C", 0.1667, 0.5, 0.4964], ["C", 0.3333, 0.8333, 0.4964], ["C", 0.1667, 1.0, 0.4964], ["C", 0.3333, 0.3333, 0.4964], ["C", 0.5, 0.6667, 0.4964], ["C", 0.5, 0.1667, 0.4964], ["C", 0.6667, 0.5, 0.4964], ["C", 0.8333, 0.8333, 0.4964], ["C", 0.6667, 1.0, 0.4964], ["C", 0.8333, 0.3333, 0.4964], ["C", 0.0, 0.6667, 0.4964], ["C", 0.0, 0.1667, 0.4964], ["Si", 0.1667, 0.5, 0.4577], ["Si", 0.3333, 0.8333, 0.4577], ["Si", 0.1667, 1.0, 0.4577], ["Si", 0.3333, 0.3333, 0.4577], ["Si", 0.5, 0.6667, 0.4577], ["Si", 0.5, 0.1667, 0.4577], ["Si", 0.6667, 0.5, 0.4577], ["Si", 0.8333, 0.8333, 0.4577], ["Si", 0.6667, 1.0, 0.4577], ["Si", 0.8333, 0.3333, 0.4577], ["Si", 0.0, 0.6667, 0.4577], ["Si", 0.0, 0.1667, 0.4577], ["C", 0.1667, 0.6667, 0.4447], ["C", 0.3333, 0.0, 0.4447], ["C", 0.1667, 0.1667, 0.4447], ["C", 0.3333, 0.5, 0.4447], ["C", 0.5, 0.8333, 0.4447], ["C", 0.5, 0.3333, 0.4447], ["C", 0.6667, 0.6667, 0.4447], ["C", 0.8333, 0.0, 0.4447], ["C", 0.6667, 0.1667, 0.4447], ["C", 0.8333, 0.5, 0.4447], ["C", 0.0, 0.8333, 0.4447], ["C", 0.0, 0.3333, 0.4447], ["Si", 0.1667, 0.6667, 0.4061], ["Si", 0.3333, 0.0, 0.4061], ["Si", 0.1667, 0.1667, 0.4061], ["Si", 0.3333, 0.5, 0.4061], ["Si", 0.5, 0.8333, 0.4061], ["Si", 0.5, 0.3333, 0.4061], ["Si", 0.6667, 0.6667, 0.4061], ["Si", 0.8333, 0.0, 0.4061], ["Si", 0.6667, 0.1667, 0.4061], ["Si", 0.8333, 0.5, 0.4061], ["Si", 0.0, 0.8333, 0.4061], ["Si", 0.0, 0.3333, 0.4061], ["C", 1.0, 0.5, 0.3934], ["C", 0.1667, 0.8333, 0.3934], ["C", 0.0, 0.0, 0.3934], ["C", 0.1667, 0.3333, 0.3934], ["C", 0.3333, 0.6667, 0.3934], ["C", 0.3333, 0.1667, 0.3934], ["C", 0.5, 0.5, 0.3934], ["C", 0.6667, 0.8333, 0.3934], ["C", 0.5, 1.0, 0.3934], ["C", 0.6667, 0.3333, 0.3934], ["C", 0.8333, 0.6667, 0.3934], ["C", 0.8333, 0.1667, 0.3934], ["Si", 1.0, 0.5, 0.3546], ["Si", 0.1667, 0.8333, 0.3546], ["Si", 0.0, 0.0, 0.3546], ["Si", 0.1667, 0.3333, 0.3546], ["Si", 0.3333, 0.6667, 0.3546], ["Si", 0.3333, 0.1667, 0.3546], ["Si", 0.5, 0.5, 0.3546], ["Si", 0.6667, 0.8333, 0.3546], ["Si", 0.5, 1.0, 0.3546], ["Si", 0.6667, 0.3333, 0.3546], ["Si", 0.8333, 0.6667, 0.3546], ["Si", 0.8333, 0.1667, 0.3546], ["C", 0.1667, 0.6667, 0.3417], ["C", 0.3333, 0.0, 0.3417], ["C", 0.1667, 0.1667, 0.3417], ["C", 0.3333, 0.5, 0.3417], ["C", 0.5, 0.8333, 0.3417], ["C", 0.5, 0.3333, 0.3417], ["C", 0.6667, 0.6667, 0.3417], ["C", 0.8333, 0.0, 0.3417], ["C", 0.6667, 0.1667, 0.3417], ["C", 0.8333, 0.5, 0.3417], ["C", 0.0, 0.8333, 0.3417], ["C", 0.0, 0.3333, 0.3417], ["H", 0.1667, 0.6667, 0.3198], ["H", 0.3333, 0.0, 0.3198], ["H", 0.1667, 0.1667, 0.3198], ["H", 0.3333, 0.5, 0.3198], ["H", 0.5, 0.8333, 0.3198], ["H", 0.5, 0.3333, 0.3198], ["H", 0.6667, 0.6667, 0.3198], ["H", 0.8333, 0.0, 0.3198], ["H", 0.6667, 0.1667, 0.3198], ["H", 0.8333, 0.5, 0.3198], ["H", 0.0, 0.8333, 0.3198], ["H", 0.0, 0.3333, 0.3198], ["Si", 0.9982, 0.5007, 0.0006], ["Si", 0.1646, 0.8356, 0.9981], ["Si", 0.9985, 0.0033, 0.9994], ["Si", 0.1618, 0.3353, 0.0012], ["Si", 0.3332, 0.6681, 0.9995], ["Si", 0.3265, 0.1688, 0.9993], ["Si", 0.4996, 0.5045, 0.0006], ["Si", 0.6705, 0.8396, 0.9975], ["Si", 0.4971, 0.0033, 0.0007], ["Si", 0.6606, 0.332, 0.9982], ["Si", 0.8335, 0.6688, 0.9972], ["Si", 0.8324, 0.17, 0.001], ["C", 0.1676, 0.6705, 0.0125], ["C", 0.3286, 0.0018, 0.0128], ["C", 0.1632, 0.1688, 0.0134], ["C", 0.3313, 0.5025, 0.0135], ["C", 0.5002, 0.8346, 0.012], ["C", 0.497, 0.3343, 0.0125], ["C", 0.6688, 0.6716, 0.012], ["C", 0.8328, 0.0024, 0.0131], ["C", 0.6648, 0.1697, 0.0133], ["C", 0.8288, 0.5001, 0.0118], ["C", 0.9987, 0.8349, 0.0118], ["C", 0.998, 0.336, 0.0143], ["Si", 0.1665, 0.6671, 0.0511], ["Si", 0.3319, 0.0001, 0.0511], ["Si", 0.1661, 0.1666, 0.0515], ["Si", 0.3331, 0.5007, 0.0516], ["Si", 0.5004, 0.8332, 0.0509], ["Si", 0.4997, 0.3332, 0.0511], ["Si", 0.6679, 0.6682, 0.0507], ["Si", 0.833, 0.9997, 0.0513], ["Si", 0.6663, 0.1676, 0.0514], ["Si", 0.8326, 0.4999, 0.0507], ["Si", 0.9996, 0.8334, 0.0506], ["Si", 0.9996, 0.3341, 0.0521], ["C", 0.1667, 0.5, 0.0643], ["C", 0.3333, 0.8333, 0.0643], ["C", 0.1667, 1.0, 0.0643], ["C", 0.3333, 0.3333, 0.0643], ["C", 0.5, 0.6667, 0.0643], ["C", 0.5, 0.1667, 0.0643], ["C", 0.6667, 0.5, 0.0643], ["C", 0.8333, 0.8333, 0.0643], ["C", 0.6667, 1.0, 0.0643], ["C", 0.8333, 0.3333, 0.0643], ["C", 0.0, 0.6667, 0.0643], ["C", 0.0, 0.1667, 0.0643], ["Si", 0.1667, 0.5, 0.103], ["Si", 0.3333, 0.8333, 0.103], ["Si", 0.1667, 1.0, 0.103], ["Si", 0.3333, 0.3333, 0.103], ["Si", 0.5, 0.6667, 0.103], ["Si", 0.5, 0.1667, 0.103], ["Si", 0.6667, 0.5, 0.103], ["Si", 0.8333, 0.8333, 0.103], ["Si", 0.6667, 1.0, 0.103], ["Si", 0.8333, 0.3333, 0.103], ["Si", 0.0, 0.6667, 0.103], ["Si", 0.0, 0.1667, 0.103], ["C", 0.1667, 0.6667, 0.1159], ["C", 0.3333, 0.0, 0.1159], ["C", 0.1667, 0.1667, 0.1159], ["C", 0.3333, 0.5, 0.1159], ["C", 0.5, 0.8333, 0.1159], ["C", 0.5, 0.3333, 0.1159], ["C", 0.6667, 0.6667, 0.1159], ["C", 0.8333, 0.0, 0.1159], ["C", 0.6667, 0.1667, 0.1159], ["C", 0.8333, 0.5, 0.1159], ["C", 0.0, 0.8333, 0.1159], ["C", 0.0, 0.3333, 0.1159], ["Si", 0.1667, 0.6667, 0.1546], ["Si", 0.3333, 0.0, 0.1546], ["Si", 0.1667, 0.1667, 0.1546], ["Si", 0.3333, 0.5, 0.1546], ["Si", 0.5, 0.8333, 0.1546], ["Si", 0.5, 0.3333, 0.1546], ["Si", 0.6667, 0.6667, 0.1546], ["Si", 0.8333, 0.0, 0.1546], ["Si", 0.6667, 0.1667, 0.1546], ["Si", 0.8333, 0.5, 0.1546], ["Si", 0.0, 0.8333, 0.1546], ["Si", 0.0, 0.3333, 0.1546], ["C", 1.0, 0.5, 0.1673], ["C", 0.1667, 0.8333, 0.1673], ["C", 0.0, 0.0, 0.1673], ["C", 0.1667, 0.3333, 0.1673], ["C", 0.3333, 0.6667, 0.1673], ["C", 0.3333, 0.1667, 0.1673], ["C", 0.5, 0.5, 0.1673], ["C", 0.6667, 0.8333, 0.1673], ["C", 0.5, 1.0, 0.1673], ["C", 0.6667, 0.3333, 0.1673], ["C", 0.8333, 0.6667, 0.1673], ["C", 0.8333, 0.1667, 0.1673], ["Si", 1.0, 0.5, 0.2061], ["Si", 0.1667, 0.8333, 0.2061], ["Si", 0.0, 0.0, 0.2061], ["Si", 0.1667, 0.3333, 0.2061], ["Si", 0.3333, 0.6667, 0.2061], ["Si", 0.3333, 0.1667, 0.2061], ["Si", 0.5, 0.5, 0.2061], ["Si", 0.6667, 0.8333, 0.2061], ["Si", 0.5, 1.0, 0.2061], ["Si", 0.6667, 0.3333, 0.2061], ["Si", 0.8333, 0.6667, 0.2061], ["Si", 0.8333, 0.1667, 0.2061], ["C", 0.1667, 0.6667, 0.219], ["C", 0.3333, 0.0, 0.219], ["C", 0.1667, 0.1667, 0.219], ["C", 0.3333, 0.5, 0.219], ["C", 0.5, 0.8333, 0.219], ["C", 0.5, 0.3333, 0.219], ["C", 0.6667, 0.6667, 0.219], ["C", 0.8333, 0.0, 0.219], ["C", 0.6667, 0.1667, 0.219], ["C", 0.8333, 0.5, 0.219], ["C", 0.0, 0.8333, 0.219], ["C", 0.0, 0.3333, 0.219], ["H", 0.1667, 0.6667, 0.2409], ["H", 0.3333, 0.0, 0.2409], ["H", 0.1667, 0.1667, 0.2409], ["H", 0.3333, 0.5, 0.2409], ["H", 0.5, 0.8333, 0.2409], ["H", 0.5, 0.3333, 0.2409], ["H", 0.6667, 0.6667, 0.2409], ["H", 0.8333, 0.0, 0.2409], ["H", 0.6667, 0.1667, 0.2409], ["H", 0.8333, 0.5, 0.2409], ["H", 0.0, 0.8333, 0.2409], ["H", 0.0, 0.3333, 0.2409], ["O", 0.8486, 0.6688, 0.5948], ["O", 0.1631, 0.8268, 0.5951], ["O", 0.159, 0.8218, 0.9648], ["Sr", 0.8173, 0.0158, 0.6669], ["O", 0.9443, 0.8689, 0.6507], ["O", 0.583, 0.8587, 0.6953], ["Sr", 0.198, 0.0144, 0.822], ["O", 0.8421, 0.1798, 0.9685], ["O", 0.1433, 0.7649, 0.8025], ["Sr", 0.993, 0.8444, 0.928], ["Mg", 0.4624, 0.1458, 0.9474], ["O", 0.9963, 0.985, 0.5936], ["Sr", 0.279, 0.1687, 0.8866], ["Sr", 0.3072, 0.8639, 0.8761], ["O", 0.9453, 0.2266, 0.7656], ["Mg", 0.6108, 0.1747, 0.8887], ["O", 0.314, 0.1686, 0.9659], ["Mg", 0.9296, 0.6992, 0.811], ["Mg", 0.4115, 0.7251, 0.6708], ["O", 0.4915, 0.0123, 0.9683], ["O", 0.3274, 0.673, 0.5946], ["Sr", 0.6265, 0.9846, 0.8397], ["Mg", 0.1453, 0.6452, 0.9511], ["Sr", 0.9025, 0.9722, 0.7796], ["Mg", 0.996, 0.4417, 0.767], ["O", 0.1609, 0.0592, 0.7761], ["O", 0.8516, 0.1674, 0.5922], ["O", 0.3253, 0.6592, 0.9653], ["O", 0.06, 0.5911, 0.7372], ["Mg", 0.0522, 0.3696, 0.6865], ["O", 0.8097, 0.5598, 0.8402], ["Mg", 0.6745, 0.8162, 0.7258], ["O", 0.938, 0.8791, 0.8239], ["Sr", 0.5168, 0.8829, 0.9333], ["Mg", 0.2257, 0.6379, 0.814], ["O", 0.4517, 0.5916, 0.6487], ["O", 0.1562, 0.3384, 0.9682], ["O", 0.7965, 0.3688, 0.7825], ["Mg", 0.9109, 0.8538, 0.8637], ["O", 0.7694, 0.9206, 0.8664], ["O", 0.3093, 0.36, 0.9194], ["O", 0.0566, 0.2338, 0.6606], ["Mg", 0.3605, 0.0135, 0.6754], ["O", 0.3369, 0.1687, 0.5945], ["O", 0.5653, 0.0907, 0.7465], ["Sr", 0.5143, 0.2016, 0.6262], ["O", 0.5369, 0.7189, 0.7544], ["O", 0.0005, 0.0914, 0.9152], ["O", 0.4936, 0.5131, 0.968], ["Mg", 0.3251, 0.8313, 0.6144], ["O", 0.5033, 0.5053, 0.5951], ["Mg", 0.8611, 0.1006, 0.8871], ["O", 0.5151, 0.5415, 0.86], ["O", 0.452, 0.3335, 0.7295], ["Sr", 0.2764, 0.569, 0.7362], ["O", 0.7293, 0.1026, 0.9147], ["Sr", 0.9364, 0.3691, 0.6217], ["Sr", 0.0892, 0.8202, 0.7552], ["Mg", 0.3544, 0.5274, 0.6134], ["O", 0.0016, 0.0142, 0.9661], ["O", 0.6921, 0.3837, 0.896], ["Sr", 0.6418, 0.5168, 0.9332], ["O", 0.6465, 0.3244, 0.9646], ["Sr", 0.0258, 0.2908, 0.8233], ["Sr", 0.3544, 0.3836, 0.6847], ["Mg", 0.7422, 0.1738, 0.7701], ["O", 0.8334, 0.2318, 0.8597], ["O", 0.6848, 0.8595, 0.9644], ["O", 0.836, 0.6644, 0.9642], ["O", 0.4485, 0.75, 0.8921], ["Mg", 0.7488, 0.2666, 0.6761], ["O", 0.8806, 0.9581, 0.7247], ["Mg", 0.1581, 0.1933, 0.9442], ["Sr", 0.0949, 0.0375, 0.6914], ["Sr", 0.9443, 0.4945, 0.8723], ["O", 0.8302, 0.1886, 0.7025], ["O", 0.1511, 0.3049, 0.7177], ["O", 0.6952, 0.0123, 0.7941], ["Sr", 0.6156, 0.6894, 0.8024], ["Sr", 0.6509, 0.3218, 0.8223], ["Mg", 0.6221, 0.0488, 0.7108], ["O", 0.9247, 0.4461, 0.6678], ["Mg", 0.9544, 0.1703, 0.729], ["O", 0.174, 0.3641, 0.5958], ["Mg", 0.394, 0.4136, 0.8314], ["O", 0.1826, 0.4884, 0.7853], ["O", 0.7704, 0.7, 0.8955], ["Mg", 0.0034, 0.8338, 0.6142], ["O", 0.219, 0.2516, 0.8431], ["Sr", 0.6855, 0.6778, 0.6273], ["O", 0.4803, 0.1034, 0.8527], ["O", 0.7148, 0.1428, 0.6427], ["Mg", 0.8471, 0.0385, 0.945], ["Mg", 0.6793, 0.0286, 0.6098], ["O", 0.4945, 0.9977, 0.595], ["O", 0.6673, 0.8484, 0.596], ["Mg", 0.4393, 0.1466, 0.7245], ["Sr", 0.274, 0.3006, 0.7645], ["O", 0.5496, 0.1556, 0.69], ["Sr", 0.2735, 0.5045, 0.884], ["O", 0.4367, 0.7588, 0.819], ["O", 0.4255, 0.0666, 0.9108], ["O", 0.1063, 0.9071, 0.8781], ["Sr", 0.1526, 0.1636, 0.6243], ["O", 0.8351, 0.706, 0.7754], ["O", 0.5005, 0.4202, 0.7991], ["O", 0.239, 0.5696, 0.6886], ["O", 0.7007, 0.3438, 0.595], ["O", 0.251, 0.9568, 0.7109], ["Mg", 0.6851, 0.5299, 0.8715], ["Mg", 0.6147, 0.7377, 0.8796], ["Sr", 0.8516, 0.3434, 0.936], ["Sr", 0.0898, 0.6764, 0.6874], ["O", 0.0824, 0.5566, 0.9162], ["O", 0.3118, 0.1566, 0.6604], ["Sr", 0.676, 0.4713, 0.7565], ["Mg", 0.3246, 0.4843, 0.9499], ["O", 0.3316, 0.8452, 0.6538], ["Sr", 0.4577, 0.8752, 0.776], ["O", 0.1398, 0.5208, 0.8464]]}, "structure_after_r2scan": {"lattice_angstrom": [[9.228, 5.328, 0.0], [-9.228, 5.328, 0.0], [0.0, 0.0, 48.877]], "sites_fractional": [["Si", 0.001, 0.5014, 0.5526], ["Si", 0.1666, 0.8356, 0.5613], ["Si", 0.9999, 0.9985, 0.5609], ["Si", 0.171, 0.338, 0.5621], ["Si", 0.3361, 0.6669, 0.561], ["Si", 0.3368, 0.1685, 0.5617], ["Si", 0.5041, 0.4988, 0.5613], ["Si", 0.6685, 0.8337, 0.5621], ["Si", 0.4986, 0.9997, 0.5608], ["Si", 0.6728, 0.3336, 0.5623], ["Si", 0.8377, 0.6683, 0.5612], ["Si", 0.8353, 0.1641, 0.5596], ["C", 0.1696, 0.6689, 0.548], ["C", 0.3333, 0.9997, 0.5481], ["C", 0.168, 0.1695, 0.5489], ["C", 0.3363, 0.5012, 0.5482], ["C", 0.501, 0.8335, 0.5483], ["C", 0.505, 0.3337, 0.5484], ["C", 0.6697, 0.6676, 0.5487], ["C", 0.8341, 0.9979, 0.5474], ["C", 0.6675, 0.1655, 0.5481], ["C", 0.8343, 0.5009, 0.5473], ["C", 0.0022, 0.8334, 0.5475], ["C", 0.0028, 0.3344, 0.5478], ["Si", 0.1677, 0.6679, 0.5085], ["Si", 0.3331, 0.0003, 0.5095], ["Si", 0.1674, 0.1676, 0.51], ["Si", 0.3344, 0.4999, 0.5096], ["Si", 0.5008, 0.8333, 0.5096], ["Si", 0.5008, 0.333, 0.5099], ["Si", 0.6674, 0.6675, 0.5099], ["Si", 0.8326, 0.9985, 0.5093], ["Si", 0.6655, 0.1657, 0.5095], ["Si", 0.8323, 0.5, 0.5084], ["Si", 0.0004, 0.8338, 0.5093], ["Si", 0.0006, 0.3328, 0.5084], ["C", 0.1667, 0.5, 0.4964], ["C", 0.3333, 0.8333, 0.4964], ["C", 0.1667, 1.0, 0.4964], ["C", 0.3333, 0.3333, 0.4964], ["C", 0.5, 0.6667, 0.4964], ["C", 0.5, 0.1667, 0.4964], ["C", 0.6667, 0.5, 0.4964], ["C", 0.8333, 0.8333, 0.4964], ["C", 0.6667, 1.0, 0.4964], ["C", 0.8333, 0.3333, 0.4964], ["C", 0.0, 0.6667, 0.4964], ["C", 0.0, 0.1667, 0.4964], ["Si", 0.1667, 0.5, 0.4577], ["Si", 0.3333, 0.8333, 0.4577], ["Si", 0.1667, 1.0, 0.4577], ["Si", 0.3333, 0.3333, 0.4577], ["Si", 0.5, 0.6667, 0.4577], ["Si", 0.5, 0.1667, 0.4577], ["Si", 0.6667, 0.5, 0.4577], ["Si", 0.8333, 0.8333, 0.4577], ["Si", 0.6667, 1.0, 0.4577], ["Si", 0.8333, 0.3333, 0.4577], ["Si", 0.0, 0.6667, 0.4577], ["Si", 0.0, 0.1667, 0.4577], ["C", 0.1667, 0.6667, 0.4447], ["C", 0.3333, 0.0, 0.4447], ["C", 0.1667, 0.1667, 0.4447], ["C", 0.3333, 0.5, 0.4447], ["C", 0.5, 0.8333, 0.4447], ["C", 0.5, 0.3333, 0.4447], ["C", 0.6667, 0.6667, 0.4447], ["C", 0.8333, 0.0, 0.4447], ["C", 0.6667, 0.1667, 0.4447], ["C", 0.8333, 0.5, 0.4447], ["C", 0.0, 0.8333, 0.4447], ["C", 0.0, 0.3333, 0.4447], ["Si", 0.1667, 0.6667, 0.4061], ["Si", 0.3333, 0.0, 0.4061], ["Si", 0.1667, 0.1667, 0.4061], ["Si", 0.3333, 0.5, 0.4061], ["Si", 0.5, 0.8333, 0.4061], ["Si", 0.5, 0.3333, 0.4061], ["Si", 0.6667, 0.6667, 0.4061], ["Si", 0.8333, 0.0, 0.4061], ["Si", 0.6667, 0.1667, 0.4061], ["Si", 0.8333, 0.5, 0.4061], ["Si", 0.0, 0.8333, 0.4061], ["Si", 0.0, 0.3333, 0.4061], ["C", 1.0, 0.5, 0.3934], ["C", 0.1667, 0.8333, 0.3934], ["C", 0.0, 0.0, 0.3934], ["C", 0.1667, 0.3333, 0.3934], ["C", 0.3333, 0.6667, 0.3934], ["C", 0.3333, 0.1667, 0.3934], ["C", 0.5, 0.5, 0.3934], ["C", 0.6667, 0.8333, 0.3934], ["C", 0.5, 1.0, 0.3934], ["C", 0.6667, 0.3333, 0.3934], ["C", 0.8333, 0.6667, 0.3934], ["C", 0.8333, 0.1667, 0.3934], ["Si", 1.0, 0.5, 0.3546], ["Si", 0.1667, 0.8333, 0.3546], ["Si", 0.0, 0.0, 0.3546], ["Si", 0.1667, 0.3333, 0.3546], ["Si", 0.3333, 0.6667, 0.3546], ["Si", 0.3333, 0.1667, 0.3546], ["Si", 0.5, 0.5, 0.3546], ["Si", 0.6667, 0.8333, 0.3546], ["Si", 0.5, 1.0, 0.3546], ["Si", 0.6667, 0.3333, 0.3546], ["Si", 0.8333, 0.6667, 0.3546], ["Si", 0.8333, 0.1667, 0.3546], ["C", 0.1667, 0.6667, 0.3417], ["C", 0.3333, 0.0, 0.3417], ["C", 0.1667, 0.1667, 0.3417], ["C", 0.3333, 0.5, 0.3417], ["C", 0.5, 0.8333, 0.3417], ["C", 0.5, 0.3333, 0.3417], ["C", 0.6667, 0.6667, 0.3417], ["C", 0.8333, 0.0, 0.3417], ["C", 0.6667, 0.1667, 0.3417], ["C", 0.8333, 0.5, 0.3417], ["C", 0.0, 0.8333, 0.3417], ["C", 0.0, 0.3333, 0.3417], ["H", 0.1667, 0.6667, 0.3198], ["H", 0.3333, 0.0, 0.3198], ["H", 0.1667, 0.1667, 0.3198], ["H", 0.3333, 0.5, 0.3198], ["H", 0.5, 0.8333, 0.3198], ["H", 0.5, 0.3333, 0.3198], ["H", 0.6667, 0.6667, 0.3198], ["H", 0.8333, 0.0, 0.3198], ["H", 0.6667, 0.1667, 0.3198], ["H", 0.8333, 0.5, 0.3198], ["H", 0.0, 0.8333, 0.3198], ["H", 0.0, 0.3333, 0.3198], ["Si", 0.9966, 0.4983, 0.0081], ["Si", 0.1626, 0.8355, 0.9982], ["Si", 0.9977, 0.0013, 0.9996], ["Si", 0.1638, 0.3339, 0.0009], ["Si", 0.3344, 0.6651, 0.9995], ["Si", 0.3266, 0.1666, 0.9994], ["Si", 0.4988, 0.5025, 0.0003], ["Si", 0.6705, 0.8368, 0.9978], ["Si", 0.4962, 0.9985, 0.0007], ["Si", 0.6571, 0.3255, 0.9984], ["Si", 0.8313, 0.6658, 0.9973], ["Si", 0.8296, 0.1659, 0.0008], ["C", 0.1661, 0.6679, 0.0119], ["C", 0.3284, 0.9993, 0.0126], ["C", 0.1631, 0.1671, 0.0132], ["C", 0.3309, 0.5003, 0.0134], ["C", 0.4994, 0.8315, 0.012], ["C", 0.4966, 0.3328, 0.0123], ["C", 0.668, 0.6686, 0.0119], ["C", 0.8323, 0.0008, 0.0131], ["C", 0.6634, 0.1658, 0.0132], ["C", 0.8275, 0.4965, 0.0115], ["C", 0.9968, 0.8323, 0.0118], ["C", 0.9976, 0.3328, 0.0141], ["Si", 0.1675, 0.6676, 0.052], ["Si", 0.3318, 0.0001, 0.0511], ["Si", 0.1665, 0.1666, 0.0514], ["Si", 0.3336, 0.5002, 0.0516], ["Si", 0.5007, 0.8325, 0.0509], ["Si", 0.4991, 0.3325, 0.051], ["Si", 0.6677, 0.6681, 0.0507], ["Si", 0.8325, 0.9992, 0.0513], ["Si", 0.6654, 0.1661, 0.0514], ["Si", 0.831, 0.499, 0.0518], ["Si", 0.9992, 0.8337, 0.0507], ["Si", 0.9996, 0.3324, 0.0528], ["C", 0.1667, 0.5, 0.0643], ["C", 0.3333, 0.8333, 0.0643], ["C", 0.1667, 1.0, 0.0643], ["C", 0.3333, 0.3333, 0.0643], ["C", 0.5, 0.6667, 0.0643], ["C", 0.5, 0.1667, 0.0643], ["C", 0.6667, 0.5, 0.0643], ["C", 0.8333, 0.8333, 0.0643], ["C", 0.6667, 1.0, 0.0643], ["C", 0.8333, 0.3333, 0.0643], ["C", 0.0, 0.6667, 0.0643], ["C", 0.0, 0.1667, 0.0643], ["Si", 0.1667, 0.5, 0.103], ["Si", 0.3333, 0.8333, 0.103], ["Si", 0.1667, 1.0, 0.103], ["Si", 0.3333, 0.3333, 0.103], ["Si", 0.5, 0.6667, 0.103], ["Si", 0.5, 0.1667, 0.103], ["Si", 0.6667, 0.5, 0.103], ["Si", 0.8333, 0.8333, 0.103], ["Si", 0.6667, 1.0, 0.103], ["Si", 0.8333, 0.3333, 0.103], ["Si", 0.0, 0.6667, 0.103], ["Si", 0.0, 0.1667, 0.103], ["C", 0.1667, 0.6667, 0.1159], ["C", 0.3333, 0.0, 0.1159], ["C", 0.1667, 0.1667, 0.1159], ["C", 0.3333, 0.5, 0.1159], ["C", 0.5, 0.8333, 0.1159], ["C", 0.5, 0.3333, 0.1159], ["C", 0.6667, 0.6667, 0.1159], ["C", 0.8333, 0.0, 0.1159], ["C", 0.6667, 0.1667, 0.1159], ["C", 0.8333, 0.5, 0.1159], ["C", 0.0, 0.8333, 0.1159], ["C", 0.0, 0.3333, 0.1159], ["Si", 0.1667, 0.6667, 0.1546], ["Si", 0.3333, 0.0, 0.1546], ["Si", 0.1667, 0.1667, 0.1546], ["Si", 0.3333, 0.5, 0.1546], ["Si", 0.5, 0.8333, 0.1546], ["Si", 0.5, 0.3333, 0.1546], ["Si", 0.6667, 0.6667, 0.1546], ["Si", 0.8333, 0.0, 0.1546], ["Si", 0.6667, 0.1667, 0.1546], ["Si", 0.8333, 0.5, 0.1546], ["Si", 0.0, 0.8333, 0.1546], ["Si", 0.0, 0.3333, 0.1546], ["C", 1.0, 0.5, 0.1673], ["C", 0.1667, 0.8333, 0.1673], ["C", 0.0, 0.0, 0.1673], ["C", 0.1667, 0.3333, 0.1673], ["C", 0.3333, 0.6667, 0.1673], ["C", 0.3333, 0.1667, 0.1673], ["C", 0.5, 0.5, 0.1673], ["C", 0.6667, 0.8333, 0.1673], ["C", 0.5, 1.0, 0.1673], ["C", 0.6667, 0.3333, 0.1673], ["C", 0.8333, 0.6667, 0.1673], ["C", 0.8333, 0.1667, 0.1673], ["Si", 1.0, 0.5, 0.2061], ["Si", 0.1667, 0.8333, 0.2061], ["Si", 0.0, 0.0, 0.2061], ["Si", 0.1667, 0.3333, 0.2061], ["Si", 0.3333, 0.6667, 0.2061], ["Si", 0.3333, 0.1667, 0.2061], ["Si", 0.5, 0.5, 0.2061], ["Si", 0.6667, 0.8333, 0.2061], ["Si", 0.5, 1.0, 0.2061], ["Si", 0.6667, 0.3333, 0.2061], ["Si", 0.8333, 0.6667, 0.2061], ["Si", 0.8333, 0.1667, 0.2061], ["C", 0.1667, 0.6667, 0.219], ["C", 0.3333, 0.0, 0.219], ["C", 0.1667, 0.1667, 0.219], ["C", 0.3333, 0.5, 0.219], ["C", 0.5, 0.8333, 0.219], ["C", 0.5, 0.3333, 0.219], ["C", 0.6667, 0.6667, 0.219], ["C", 0.8333, 0.0, 0.219], ["C", 0.6667, 0.1667, 0.219], ["C", 0.8333, 0.5, 0.219], ["C", 0.0, 0.8333, 0.219], ["C", 0.0, 0.3333, 0.219], ["H", 0.1667, 0.6667, 0.2409], ["H", 0.3333, 0.0, 0.2409], ["H", 0.1667, 0.1667, 0.2409], ["H", 0.3333, 0.5, 0.2409], ["H", 0.5, 0.8333, 0.2409], ["H", 0.5, 0.3333, 0.2409], ["H", 0.6667, 0.6667, 0.2409], ["H", 0.8333, 0.0, 0.2409], ["H", 0.6667, 0.1667, 0.2409], ["H", 0.8333, 0.5, 0.2409], ["H", 0.0, 0.8333, 0.2409], ["H", 0.0, 0.3333, 0.2409], ["O", 0.8491, 0.6656, 0.5941], ["O", 0.1651, 0.827, 0.595], ["O", 0.1545, 0.8198, 0.9649], ["Sr", 0.8135, 0.9944, 0.6662], ["O", 0.9413, 0.8572, 0.6502], ["O", 0.5796, 0.8319, 0.6961], ["Sr", 0.1844, 0.9801, 0.8235], ["O", 0.8446, 0.1803, 0.9683], ["O", 0.1369, 0.7394, 0.8035], ["Sr", 0.978, 0.8276, 0.9291], ["Mg", 0.4551, 0.1298, 0.9478], ["O", 0.9965, 0.9838, 0.5936], ["Sr", 0.2543, 0.1344, 0.8889], ["Sr", 0.2965, 0.8331, 0.8772], ["O", 0.9486, 0.2014, 0.7658], ["Mg", 0.5933, 0.1493, 0.8899], ["O", 0.3145, 0.1644, 0.966], ["Mg", 0.9211, 0.6671, 0.8115], ["Mg", 0.4103, 0.7022, 0.6708], ["O", 0.4908, 0.0011, 0.9682], ["O", 0.326, 0.6671, 0.5946], ["Sr", 0.6207, 0.9584, 0.8414], ["Mg", 0.1639, 0.6641, 0.9486], ["Sr", 0.8874, 0.9401, 0.7812], ["Mg", 0.0024, 0.4214, 0.7668], ["O", 0.1451, 0.0294, 0.7783], ["O", 0.8463, 0.1635, 0.5921], ["O", 0.3231, 0.6558, 0.9653], ["O", 0.0741, 0.5753, 0.738], ["Mg", 0.0516, 0.3459, 0.6881], ["O", 0.8033, 0.5261, 0.8406], ["Mg", 0.6759, 0.7928, 0.7262], ["O", 0.9217, 0.8436, 0.8251], ["Sr", 0.5211, 0.8721, 0.9336], ["Mg", 0.2248, 0.6158, 0.8143], ["O", 0.4481, 0.5696, 0.6485], ["O", 0.1561, 0.3384, 0.9679], ["O", 0.8052, 0.3515, 0.7821], ["Mg", 0.9002, 0.8245, 0.8647], ["O", 0.7647, 0.8988, 0.8688], ["O", 0.3112, 0.3487, 0.9195], ["O", 0.0455, 0.2189, 0.6588], ["Mg", 0.3606, 0.9939, 0.675], ["O", 0.3417, 0.1674, 0.5944], ["O", 0.5634, 0.0698, 0.7469], ["Sr", 0.5193, 0.1991, 0.6259], ["O", 0.5456, 0.7071, 0.7565], ["O", 0.0033, 0.0835, 0.9149], ["O", 0.4903, 0.5118, 0.9677], ["Mg", 0.3246, 0.825, 0.6142], ["O", 0.5012, 0.5002, 0.5944], ["Mg", 0.8595, 0.0861, 0.8869], ["O", 0.5146, 0.5202, 0.8581], ["O", 0.4462, 0.3112, 0.7298], ["Sr", 0.2888, 0.5522, 0.7373], ["O", 0.7267, 0.0904, 0.9144], ["Sr", 0.9477, 0.3455, 0.6251], ["Sr", 0.0815, 0.7953, 0.756], ["Mg", 0.3523, 0.5196, 0.6127], ["O", 0.0009, 0.0103, 0.9662], ["O", 0.6821, 0.3577, 0.8969], ["Sr", 0.6297, 0.4949, 0.9336], ["O", 0.6432, 0.3144, 0.9648], ["Sr", 0.025, 0.2695, 0.8229], ["Sr", 0.3551, 0.3642, 0.6851], ["Mg", 0.746, 0.1567, 0.7693], ["O", 0.8356, 0.2139, 0.8583], ["O", 0.6878, 0.8559, 0.9646], ["O", 0.8307, 0.6496, 0.9644], ["O", 0.4408, 0.7192, 0.8943], ["Mg", 0.7482, 0.2443, 0.6776], ["O", 0.8824, 0.9283, 0.7253], ["Mg", 0.1587, 0.1877, 0.9452], ["Sr", 0.0922, 0.0141, 0.6907], ["Sr", 0.9433, 0.4738, 0.8728], ["O", 0.8245, 0.1581, 0.7037], ["O", 0.1459, 0.2721, 0.7169], ["O", 0.6951, 0.0085, 0.7965], ["Sr", 0.6046, 0.6505, 0.8051], ["Sr", 0.6643, 0.2844, 0.8232], ["Mg", 0.6158, 0.0217, 0.7113], ["O", 0.9252, 0.4252, 0.6711], ["Mg", 0.9511, 0.1386, 0.7295], ["O", 0.1713, 0.3566, 0.5957], ["Mg", 0.3976, 0.3656, 0.8325], ["O", 0.187, 0.4659, 0.7855], ["O", 0.7612, 0.6718, 0.8957], ["Mg", 0.0017, 0.8291, 0.6135], ["O", 0.2134, 0.2258, 0.8454], ["Sr", 0.6814, 0.664, 0.6258], ["O", 0.4755, 0.0755, 0.854], ["O", 0.7134, 0.1273, 0.6433], ["Mg", 0.8486, 0.0359, 0.9453], ["Mg", 0.6768, 0.0195, 0.6096], ["O", 0.4941, 0.9938, 0.595], ["O", 0.6658, 0.8408, 0.5958], ["Mg", 0.437, 0.1253, 0.7245], ["Sr", 0.2602, 0.2674, 0.7646], ["O", 0.5477, 0.1336, 0.6905], ["Sr", 0.2792, 0.4757, 0.8807], ["O", 0.4358, 0.7377, 0.8201], ["O", 0.4114, 0.0371, 0.912], ["O", 0.0954, 0.8773, 0.8788], ["Sr", 0.1586, 0.1574, 0.624], ["O", 0.8285, 0.6767, 0.7761], ["O", 0.4973, 0.3801, 0.7994], ["O", 0.2428, 0.5448, 0.6898], ["O", 0.6991, 0.343, 0.5948], ["O", 0.249, 0.9364, 0.7106], ["Mg", 0.6787, 0.5016, 0.8715], ["Mg", 0.6093, 0.7131, 0.8807], ["Sr", 0.8409, 0.3332, 0.935], ["Sr", 0.097, 0.6562, 0.6894], ["O", 0.0689, 0.5515, 0.9179], ["O", 0.3107, 0.1384, 0.6603], ["Sr", 0.6652, 0.4399, 0.7587], ["Mg", 0.3234, 0.4818, 0.9484], ["O", 0.3292, 0.8225, 0.654], ["Sr", 0.462, 0.8588, 0.7777], ["O", 0.136, 0.5013, 0.8467]]}, "definitions": "The barrier for holes is the channel's valence edge less the insulator's, and that for electrons is the insulator's conduction edge less the channel's. By our own rule, the glass's valence edge passes over one filled level for every 20 anions, which in oxides usually puts it 0.2 to 0.7 eV under the highest, and with nitrogen can put it further. Its conduction edge passes over up to as many empty levels that are spread over fewer than ten atoms.", "run_times": ["r²SCAN and HSE06 on the channel's crystal (8 atoms): 8 s on 16 vCPUs (Intel Xeon).", "melt, quench and vibrations of the glass with PET-MAD, 6 runs (116 atoms): 2,060 to 2,735 s each on 4 vCPUs (AMD EPYC).", "r²SCAN relaxation of the glass in the DFT code, 6 runs (116 atoms): 131 to 851 s each on 16 vCPUs (AMD EPYC).", "levels of the glass in the DFT code, once with HSE06 and twice with dielectric-dependent PBE0, 6 runs (116 atoms): 345 to 571 s each on 16 vCPUs (AMD EPYC, Intel Xeon).", "melt and quench of the insulator on the channel with PET-MAD, 10 runs (288 atoms): 709 to 2,894 s each on 16 vCPUs (AMD EPYC, Intel Xeon).", "r²SCAN relaxation of the stack in the DFT code, 10 runs (384 atoms): 237 to 1,064 s each on 16 vCPUs (AMD EPYC, Intel Xeon)."]}